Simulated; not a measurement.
{"formula": "La2CuGe3", "space_group": "Pmm2", "property": "Bader charges", "method": {"name": "r²SCAN, with Bader's analysis of the density", "program": "our DFT code", "known_error": "In our tests on over 100 crystals, our DFT code's and VASP's mean charges of an element differed by 0.01 e in the median, and by about 0.3 e at most, in perchlorates, where our DFT code's match a calculation with all the electrons."}, "notes": ["Sites are numbered by element in the order of the structure's list, and are given only where an element's atoms differ by 0.05 e or more.", "A Bader charge is not an oxidation state: in a salt it's usually smaller, and in an alloy it also counts how the atoms share the space.", "Our own script averages the atoms' charges, and gives any maximum of the density on a bond between two like atoms of a non-metal or metalloid to those atoms.", "Electrons between the atoms, as in an electride, count as an atom's unless the density has a maximum there."], "caution": "The crystal's structure or ground state is in some doubt; see the notes after the results.", "values": {"mean_charges_e": {"La": 1.47, "Cu": -0.47, "Ge": -0.82}, "charges_of_unlike_sites_e": {"Ge1": -0.79, "Ge2": -0.81, "Ge3": -0.85}, "mean_basin_volumes_Å3": {"La": 23.3, "Cu": 18.4, "Ge": 23.7}}, "structure": {"cell": {"a": 4.274, "b": 4.405, "c": 7.23}, "sites": [["La", "1a", 0, 0, 0], ["La", "1c", 0.5, 0, 0.4924], ["Cu", "1b", 0, 0.5, 0.6711], ["Ge", "1b", 0, 0.5, 0.3427], ["Ge", "1d", 0.5, 0.5, 0.1589], ["Ge", "1d", 0.5, 0.5, 0.814]], "relaxed_in": "r²SCAN", "starting_structure": "a calculated one from the Alexandria database"}, "ground_state": {"method": "r²SCAN", "program": "our DFT code", "energy_above_hull_meV_per_atom": 35, "magnetic_order": "ferromagnetic", "kind_of_order_is_decided_in_this_method": false}, "notes_on_the_results": {"notes": ["The remaining notes are on the crystal's structure and ground state.", "The crystal lies 35 meV per atom above another structure of this formula, one from Alexandria in space group Fmmm.", "The magnetic order is undecided, since a rougher run with opposed spins, which are slight within the atomic spheres, ended near or below parallel spins and wasn't followed up. DFT often gives a metal weak moments that the real one lacks, so this one's may not be real."]}, "run_times": {"this_property": ["Our DFT code, r²SCAN single point with Bader charges (6 atoms, 640 k-points, spin-polarised): 4.4 min on 4 vCPUs (Intel Xeon)."]}}